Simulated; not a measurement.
{"formula": "Rb3(B12H12)Br", "space_group": "R-3m", "property": "Seebeck coefficient against doping and temperature", "of": {"carriers": "electrons"}, "method": {"name": "Boltzmann equation at a constant relaxation time, on HSE06's bands with spin–orbit coupling, as our own script fitted them to its levels and r²SCAN's", "program": "The DFT code and BoltzTraP2 26.3.1", "known_error": "In our only tests with gaps over 1 eV in r²SCAN, on three oxides and TiCoSb, whose gaps reach 2.2 eV, it fell short of all 14 measured coefficients, typically by a third."}, "notes": ["BoltzTraP2 interpolated the bands from 76 k-points that symmetry leaves distinct, and misses further points near the edges by about 1 meV.", "Each mass is that of one parabolic band with as many electrons and the same conductivity or Seebeck coefficient.", "The values without an axis are for grains of all orientations side by side.", "While one sign of carrier conducts, the coefficient depends on how the relaxation time changes with energy, and not on its length. The second set of values has scattering in proportion to the density of states, which in doped crystals missed measurements by more, nearly always falling short, and sometimes had the wrong sign.", "Doping only moves the Fermi level in the static crystal's bands, which is crude at 10²¹ per cm³. Phonon drag and polarons are left out, and whether the crystal can be so doped or so heated isn't calculated.", "The remaining notes are on the crystal's structure and ground state.", "The gap in r²SCAN is typically 20 to 30% too narrow, by our tests."], "caution": "Some of these results are doubtful; see the notes after them.", "structure": {"cell": {"a": 10.175, "c": 11.386}, "sites": [["Rb", "9d", 0.5, 0, 0.5], ["B", "18h", 0.058, 0.942, 0.3822], ["B", "18h", 0.0941, 0.9059, 0.528], ["H", "18h", 0.0991, 0.9009, 0.2988], ["H", "18h", 0.1608, 0.8392, 0.5493], ["Br", "3a", 0, 0, 0]], "relaxed_in": "r²SCAN", "starting_structure": "a calculated one from the Materials Project"}, "values": {"net_doping_per_cm3": [1e+18, 1e+19, 1e+20, 1e+21], "seebeck_coefficient_microvolt_per_K": {"300 K": [-384, -195, -59, null], "600 K": [-474, -279, -110, null], "900 K": [-528, -332, -152, null]}, "seebeck_coefficient_with_scattering_by_density_of_states_microvolt_per_K": {"300 K": [-334, -153, -37, null], "600 K": [-425, -232, -74, null], "900 K": [-476, -281, -106, null]}, "seebeck_coefficient_by_axis_microvolt_per_K": {"a": {"300 K": [-384, -195, -60, null], "600 K": [-475, -280, -111, null], "900 K": [-529, -332, -152, null]}, "c": {"300 K": [-383, -194, -59, null], "600 K": [-473, -278, -109, null], "900 K": [-527, -330, -151, null]}}, "conductivity_over_relaxation_time_1e18_per_ohm_m_s": {"300 K": [0.065, 0.65, 6.2, null], "600 K": [0.063, 0.63, 6.0, null], "900 K": [0.061, 0.61, 5.9, null]}, "conductivity_over_relaxation_time_by_axis_1e18_per_ohm_m_s": {"a": {"300 K": [0.068, 0.67, 6.5, null], "600 K": [0.066, 0.66, 6.3, null], "900 K": [0.064, 0.64, 6.2, null]}, "c": {"300 K": [0.059, 0.59, 5.5, null], "600 K": [0.057, 0.57, 5.4, null], "900 K": [0.055, 0.55, 5.3, null]}}, "fermi_level_above_the_conduction_band_bottom_eV": {"300 K": [-0.05, 0.02, 0.17, null], "600 K": [-0.15, -0.03, 0.16, null], "900 K": [-0.28, -0.1, 0.14, null]}, "conductivity_mass_in_electron_masses": {"300 K": [0.43, 0.44, 0.46, null], "600 K": [0.45, 0.45, 0.47, null], "900 K": [0.46, 0.46, 0.48, null]}, "seebeck_mass_in_electron_masses": {"300 K": [0.42, 0.43, 0.43, null], "600 K": [0.43, 0.43, 0.44, null], "900 K": [0.44, 0.44, 0.45, null]}, "highest_power_factor_over_relaxation_time_1e10_W_per_m_K2_s": {"300 K": 2.7, "600 K": 7.5, "900 K": 14}, "doping_at_that_power_factor_per_cm3": {"300 K": 3e+19, "600 K": 7e+19, "900 K": 6e+20}, "seebeck_coefficient_at_that_power_factor_microvolt_per_K": {"300 K": -130, "600 K": -136, "900 K": -70}, "with_a_coefficient_of_at_least_100_microvolt_per_K": {"highest_power_factor_over_relaxation_time_1e10_W_per_m_K2_s": {"900 K": 14}, "doping_at_that_power_factor_per_cm3": {"900 K": 1e+20}, "seebeck_coefficient_at_that_power_factor_microvolt_per_K": {"900 K": -127}}, "gap_of_these_bands_eV": 5.99}, "ground_state": {"method": "r²SCAN", "program": "dft", "energy_above_hull_meV_per_atom": 0, "magnetic_order": "none"}, "notes_on_the_results": {"notes": ["The bands are r²SCAN's, corrected by a fit to HSE06's own levels at 36 k-points. Near the edges the fit misses a point that is left out of it by about 2 meV, on average.", "The bands have a gap of 5.99 eV, against a gap of 5.33 eV in r²SCAN with spin–orbit coupling.", "Within 0.3 eV of their bottom, the conduction bands have minima at Γ (one valley).", "A null Seebeck coefficient at one doping is where the Fermi level would lie over 0.5 eV beyond the gap, which wasn't calculated.", "The highest power factor is sought among the dopings of 10¹⁷ to 10²¹ per cm³ that give the coefficient the carriers' own sign, and leave the Fermi level within 0.5 eV of the gap. At 900 K it is still rising at one of those limits. At 900 K its coefficient is under 100 μV/K in size, so the carriers' own conduction of heat would leave a poor thermoelectric."]}, "run_times": {"this_property": ["r²SCAN+SOC single point with band energies, 4 runs (28 atoms, 32 k-points): from 10 s (bands at 6 k-points) to 22 s (bands at 23 k-points) on 16 vCPUs (Intel Xeon), summing to 69 s.", "Gaussian-process model of a hybrid's correction to the bands, 3 runs: 1 to 2 s each on 4 vCPUs (Intel Xeon), summing to 4 s.", "HSE06+SOC single point with band energies, 2 runs (28 atoms, 3×3×3 k-mesh, light settings): 2.8 min (bands at 12 k-points) and 4.4 min (bands at 18 k-points) on 16 vCPUs (Intel Xeon).", "BoltzTraP2, band interpolation and Boltzmann transport (28 atoms, 15 bands, 76 irreducible k-points): 4 s on 4 vCPUs (Intel Xeon).", "BoltzTraP2, band interpolation and search for valleys (28 atoms, 15 bands, 76 irreducible k-points): 2 s on 4 vCPUs (Intel Xeon).", "Together these used 2.2 vCPU-hours."]}}